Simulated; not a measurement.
{"material": "I4₁md TaP(001) on Fm-3m ScSe(100)", "family": "joints between two conductors", "design": {"substrate": "ScSe", "film": "TaP", "fit": 1}, "method": "One abrupt interface between two stoichiometric slabs in vacuum, at 0 K, with the film strained to the substrate. Indices are on the axes of each space group's standard setting. Each crystal was relaxed beforehand in r²SCAN+rVV10 in VASP. The learned potential PET-MAD ranked its faces and endings, and with D3 chose the arrangement, and but for magnetic metals and some other magnets set the film's thinning and inner displacements and each slab's far face, which DFT holds as they are. On earlier builds of our DFT code (PAW, 480 eV, dipole correction), r²SCAN+rVV10 first relaxed up to 6 Å on each side of the interface, and the same atoms of each slab alone, for up to three pairs of endings. The reported pair is the one that then had the highest work of separation less the cost of its two cuts, which is the potential's less what the bare slabs gain in DFT. The (001) of TaP is cut with its metal outermost. Wherever its bare slab's outer plane isn't yet wholly of P, the method starts that slab again with its outer bilayer slid and turned over, so that each Ta lies over an atom of P in the next bilayer, and each P over one of Ta. The film is then joined to the substrate again. PET-MAD, with D3, tries 48 placings of the two relaxed slabs as rigid bodies, and r²SCAN+rVV10 relaxes the best. That cell ends 0.79 J/m² below the first, so it's reported, and its positions from the learned potential are that placing's. In the reported joined cell, TaP's outer plane is wholly of P. The other bare slab is the search's own, and may not be its lowest.", "check_against_measurements": {"summary": "The works were compared with published values for 30 pairs. The 6 pairs of solid elements, whose values rest on estimated surface energies, were 0.27 J/m² off (root mean square), but the 24 of a metal on a carbide, nitride or boride, mostly measured as liquid drops and then raised by 28% (the median by which the solid metals' calculated surface energies exceed their liquids' measured surface tensions), were 1.3 J/m² too high on average, and their differences hardly beat predicting none (1.15 against 1.26 J/m²). The work functions of 41 faces, nearly all of elements, were 0.31 eV off, and 0.11 eV too low on average. Works between other compounds, and the distance, are unchecked. About a fifth of the library was added after this comparison: most of its magnets, ordered alloys and semimetals, every crystal of over 24 atoms, and those with Pr, Nd or a noble gas.", "properties": {"work of separation": {"bar": "missed, with an error in a change of 1.18 J/m², against a bar of 0.45 and 1.44 for predicting no change", "least_change_taken_as_resolved": "1.45 J/m²"}, "contact potential": {"bar": "missed, with an error in a change of 0.41 eV, against a bar of 0.30 and 0.82 for predicting no change", "least_change_taken_as_resolved": "0.45 eV"}}}, "warnings": ["Nothing tests how far the two crystals would react in time, or whether this interface could be grown. Other faces, endings or oxygen contents can give very different values."], "caution": "Some of these results are doubtful; see the notes after them.", "substrate": {"formula": "ScSe", "space_group": "Fm-3m", "lattice_lengths_A": [5.454, 5.454, 5.454], "face": "(100)", "cells_in_the_ending": 1, "outer_planes_before_relaxing": "ScSe, ScSe at 2.7 Å", "on_the_relaxed_bare_face": "each element's outermost atom lies at a depth of 0.0 Å for Se and 0.4 Å for Sc", "bare_work_function_eV": 3.01}, "film": {"formula": "TaP", "space_group": "I4_1md", "lattice_lengths_A": [3.318, 3.318, 11.35], "face": "(001)", "cells_in_the_ending": 1, "outer_planes_before_relaxing": "Ta, P at 0.9 Å, Ta at 2.8 Å", "on_the_relaxed_bare_face": "each element's outermost atom lies at a depth of 0.0 Å for P and 0.8 Å for Ta", "note": "The lattice lengths are the unstrained crystal's, and the bare levels the strained film's.", "bare_work_function_eV": 4.5}, "fit": "5 cells of TaP(001) on 4 of ScSe(100), with [120] along [011], in 59.5 Å² and 90 atoms; the film is strained by +4.0% and +4.0% in the plane and −2.9% along its normal", "values": {"work_of_separation_J_per_m2": 1.39, "shortest_distance_across_A": 2.54, "contact_potential_eV": 1.49}, "standard_errors": {}, "definitions": {"work_of_separation_J_per_m2": "The energy to part the interface into two relaxed slabs, with the film still strained.", "shortest_distance_across_A": "The shortest distance between an atom of the substrate and one of the film.", "contact_potential_eV": "The film's work function less the substrate's, on the bare faces that join."}, "search": ["the learned potential PET-MAD, with D3's dispersion, relaxed 32 placings, and has a work of separation of 2.27 J/m² for the first joined cell, against its own bare slabs", "ScSe ends, before relaxing and in one cell of its face, in ScSe, ScSe at 2.7 Å", "TaP ends, before relaxing and in one cell of its face, in Ta, P at 0.9 Å, Ta at 2.8 Å"], "other_endings": [], "bonding": "shortest distance across 2.54 Å (P–Sc, the film's atom first); contacts within 1.17 times their covalent radii and 0.7 Å of both atoms' shortest: P–Sc 11.8 per nm² at 2.54–2.85 Å, Ta–Sc 3.4 per nm² at 2.91–3.25 Å", "structure": {"cell_A": [[7.713, 0.0, 0.0], [0.0, 7.713, 0.0], [0.0, 0.0, 40.32]], "symbols": "Sc Se Sc Se Sc Se Sc Se Sc Se Sc Se Sc Se Sc Se Sc Se Sc Se Sc Se Sc Se Sc Se Sc Se Sc Se Sc Se Sc Se Sc Se Sc Se Sc Se P Ta P Ta P Ta P Ta P Ta P Ta P Ta P Ta P Ta P Ta P Ta P Ta P Ta P Ta P Ta P Ta P Ta P Ta P Ta P Ta P Ta P Ta P Ta P Ta P Ta", "substrate_atoms": 40, "positions_from_the_learned_potential_A": [[7.71, 7.7, 7.56], [1.93, 1.92, 7.2], [1.93, 1.92, 9.99], [7.71, 7.7, 10.13], [0.0, 0.0, 12.78], [1.93, 1.93, 12.78], [1.93, 1.93, 15.6], [0.0, 7.71, 15.42], [0.0, 0.0, 17.97], [1.93, 1.93, 18.41], [7.71, 3.85, 7.56], [1.93, 5.77, 7.2], [1.93, 5.77, 9.99], [7.71, 3.85, 10.13], [0.0, 3.86, 12.78], [1.93, 5.78, 12.78], [1.93, 5.78, 15.6], [0.0, 3.86, 15.42], [0.0, 3.86, 17.97], [1.93, 5.79, 18.41], [3.85, 7.7, 7.56], [5.78, 1.92, 7.2], [5.78, 1.92, 9.99], [3.85, 7.7, 10.13], [3.86, 0.0, 12.78], [5.78, 1.93, 12.78], [5.79, 1.93, 15.6], [3.86, 7.71, 15.42], [3.86, 0.0, 17.97], [5.79, 1.93, 18.41], [3.85, 3.85, 7.56], [5.78, 5.77, 7.2], [5.78, 5.77, 9.99], [3.85, 3.85, 10.13], [3.86, 3.86, 12.78], [5.78, 5.78, 12.78], [5.79, 5.78, 15.6], [3.86, 3.86, 15.42], [3.86, 3.86, 17.97], [5.79, 5.79, 18.41], [5.29, 5.15, 33.12], [6.06, 7.47, 32.29], [6.83, 5.93, 30.36], [4.51, 6.7, 29.45], [6.05, 7.48, 27.6], [5.28, 5.16, 26.71], [4.51, 6.69, 24.86], [6.82, 5.96, 24.05], [0.67, 2.71, 21.41], [4.53, 6.52, 22.24], [6.83, 2.07, 33.12], [7.6, 4.39, 32.29], [0.66, 2.84, 30.36], [6.06, 3.61, 29.45], [7.6, 4.39, 27.6], [6.82, 2.08, 26.71], [6.05, 3.61, 24.86], [0.65, 2.87, 24.05], [3.76, 4.25, 21.41], [7.61, 0.35, 22.24], [2.2, 3.61, 33.12], [2.98, 5.93, 32.29], [3.74, 4.39, 30.36], [1.43, 5.16, 29.45], [2.97, 5.93, 27.6], [2.2, 3.62, 26.71], [1.42, 5.15, 24.86], [3.73, 4.42, 24.05], [2.21, 7.33, 21.41], [6.07, 3.43, 22.24], [3.75, 0.53, 33.12], [4.52, 2.84, 32.29], [5.29, 1.3, 30.36], [2.97, 2.07, 29.45], [4.51, 2.85, 27.6], [3.74, 0.54, 26.71], [2.97, 2.06, 24.86], [5.27, 1.33, 24.05], [6.84, 5.79, 21.41], [1.44, 4.97, 22.24], [0.66, 6.7, 33.12], [1.43, 1.3, 32.29], [2.2, 7.47, 30.36], [7.6, 0.53, 29.45], [1.43, 1.31, 27.6], [0.65, 6.71, 26.71], [7.59, 0.52, 24.86], [2.19, 7.5, 24.05], [5.3, 1.16, 21.41], [2.98, 1.89, 22.24]], "relaxed_positions_A": [[7.71, 7.7, 7.56], [1.93, 1.92, 7.2], [1.93, 1.92, 9.99], [7.71, 7.7, 10.13], [0.0, 0.0, 12.78], [1.93, 1.93, 12.78], [1.94, 1.92, 15.47], [0.02, 7.71, 15.53], [0.12, -0.16, 19.16], [1.93, 1.92, 18.17], [7.71, 3.85, 7.56], [1.93, 5.77, 7.2], [1.93, 5.77, 9.99], [7.71, 3.85, 10.13], [0.0, 3.86, 12.78], [1.93, 5.78, 12.78], [1.93, 5.78, 15.44], [0.01, 3.86, 15.53], [-0.1, 3.98, 19.09], [1.94, 5.73, 18.14], [3.85, 7.7, 7.56], [5.78, 1.92, 7.2], [5.78, 1.92, 9.99], [3.85, 7.7, 10.13], [3.86, 0.0, 12.78], [5.78, 1.93, 12.78], [5.81, 1.91, 15.44], [3.86, 7.71, 15.53], [3.84, 0.1, 19.08], [5.88, 1.93, 18.12], [3.85, 3.85, 7.56], [5.78, 5.77, 7.2], [5.78, 5.77, 9.99], [3.85, 3.85, 10.13], [3.86, 3.86, 12.78], [5.78, 5.78, 12.78], [5.8, 5.8, 15.43], [3.88, 3.85, 15.57], [3.94, 3.81, 18.62], [5.75, 5.86, 18.11], [5.25, 5.13, 32.86], [6.02, 7.45, 32.03], [6.79, 5.91, 30.1], [4.48, 6.68, 29.19], [6.02, 7.45, 27.34], [5.24, 5.14, 26.45], [4.48, 6.66, 24.59], [6.81, 5.91, 23.77], [0.63, 2.7, 21.18], [4.5, 6.52, 21.99], [6.79, 2.05, 32.86], [7.57, 4.36, 32.03], [0.62, 2.82, 30.1], [6.02, 3.59, 29.19], [7.56, 4.37, 27.34], [6.79, 2.06, 26.45], [6.01, 3.58, 24.59], [0.61, 2.85, 23.79], [3.73, 4.27, 21.11], [7.56, 0.37, 22.01], [2.17, 3.59, 32.86], [2.94, 5.91, 32.03], [3.71, 4.36, 30.1], [1.39, 5.13, 29.19], [2.93, 5.91, 27.34], [2.16, 3.6, 26.45], [1.4, 5.14, 24.6], [3.69, 4.39, 23.78], [2.19, 7.38, 21.1], [6.02, 3.46, 21.98], [3.71, 0.5, 32.86], [4.48, 2.82, 32.03], [5.25, 1.28, 30.1], [2.93, 2.05, 29.19], [4.47, 2.83, 27.34], [3.7, 0.51, 26.45], [2.93, 2.05, 24.6], [5.22, 1.29, 23.78], [6.86, 5.78, 21.1], [1.44, 4.99, 22.01], [0.62, 6.67, 32.86], [1.4, 1.28, 32.03], [2.16, 7.45, 30.1], [7.56, 0.51, 29.19], [1.39, 1.28, 27.34], [0.62, 6.68, 26.45], [7.56, 0.5, 24.6], [2.16, 7.49, 23.77], [5.27, 1.13, 21.13], [2.99, 1.92, 22.0]], "largest_force_eV_per_A": 0.04}, "notes_on_the_results": {"warnings": ["TaP has few states at its Fermi level, which its faces, strain or doping can therefore move, and it's calculated without spin–orbit coupling.", "The joined cell has rearranged, moving an atom of Ta in TaP by 2.0 Å, and another search could end elsewhere.", "Alone, the slab of TaP has rearranged, moving an atom of Ta by 2.0 Å, much as in the joined cell. Its bare levels are that slab's, and the work is measured against it.", "The new slab is one more start, and not a search of the face's reconstructions, and the second joined cell is one more placing. A lower joined cell would have a higher work, and could have another line-up and dipole. The comparison with measurements had each search's own bare slabs and joined cell, so it doesn't test a work that is found this way."]}, "run_times": ["structure search with the learned potential PET-MAD and D3 (90 atoms): 103 s on 16 vCPUs (AMD EPYC).", "r²SCAN+rVV10 relaxation of a slab in our DFT code, 3 runs (40 to 90 atoms): 29 to 145 s each on 16 vCPUs (AMD EPYC, Intel Xeon).", "r²SCAN+rVV10 single point of a slab in our DFT code (90 atoms): 380 s on 60 vCPUs (Intel Xeon).", "r²SCAN+rVV10 single point of a slab in our DFT code, 2 runs (40 to 50 atoms): 44 to 123 s each on 16 vCPUs (AMD EPYC, Intel Xeon).", "r²SCAN+rVV10 single point of a slab in our DFT code, 2 runs (90 atoms): 288 to 341 s each on 32 vCPUs (Intel Xeon).", "r²SCAN+rVV10 single point of a slab in our DFT code, 3 runs (40 to 50 atoms): 62 to 110 s each on 16 vCPUs (AMD EPYC).", "r²SCAN+rVV10 relaxation of a slab in our DFT code, 2 runs (50 to 90 atoms): 137 to 640 s each on 8 vCPUs (AMD EPYC, Intel Xeon).", "search of a film's placings with the learned potential PET-MAD and D3 (90 atoms): 39 s on 16 vCPUs (Intel Xeon)."]}